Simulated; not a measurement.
{"formula": "GeSi3O8", "space_group": "P3_221", "property": "relaxed structure and formation energy", "method": {"name": "r²SCAN", "program": "dft", "known_error": "On oxides and halides in our tests, it missed measured formation enthalpies by 0.07 eV per atom and volumes by 1% on average. Its competing phases and elements may have used one too. Put on one zero, their energies agreed within 0.13 meV per atom in nine of ten, but about one magnetic run in fifty ended in another state."}, "notes": ["A learned potential took the relaxation's first steps, and DFT finished it. No distortion of lower symmetry was looked for, except any that an order of spins or orbitals brings, so the crystal may be unstable against one.", "The hull is built from a list of measured and predicted phases of these elements, in the same method. Most of those were relaxed by a learned potential and then loosely by DFT, which in a few left the potential's cell as it was.", "A label such as Si1 counts that element's sites, in the structure's order.", "The formation energy is relative to diamond Ge, diamond Si and O₂ molecules.", "Our list of phases has no other structure of this formula, so none was compared.", "The gap in r²SCAN is typically 20 to 30% too narrow, by our tests."], "values": {"formation_energy_eV_per_atom": -2.698, "energy_above_hull_meV_per_atom": 22, "cohesive_energy_eV_per_atom": 6.08, "band_gap_eV": 5.74, "gap_is_direct": false, "least_direct_gap_eV": 5.8, "density_g_per_cm3": 3.07, "volume_Å3_per_atom": 12.83, "magnetic_order": "none", "dimensions_of_bonding": 3, "is_polar": false, "nearest_neighbours_Å": {"Si–O": 1.61, "Ge–O": 1.73}, "neighbours": {"Ge": "4 O (2 at 1.73 and 2 at 1.74 Å) [GeO₄ tetrahedron]", "Si1 and Si2": "4 O at 1.61 to 1.62 Å [SiO₄ tetrahedron]", "O1 and O2": "1 Si at 1.62 Å and 1 Ge at 1.73 to 1.74 Å (Si–O–Ge 136 to 137°)", "O3 and O4": "2 Si at 1.61 to 1.62 Å (141 to 142° apart)"}, "shortest_distances_of_other_pairs_Å": {"Si–Si": 3.05, "Ge–Si": 3.11}, "lowest_mixture_of_other_formulas": [{"formula": "SiO2", "space_group": "P3_221", "share_of_atoms": 0.75, "formation_energy_eV_per_atom": -3.021, "structure_is_from": "the Materials Project"}, {"formula": "GeO2", "space_group": "P4_2/mnm", "share_of_atoms": 0.25, "formation_energy_eV_per_atom": -1.818, "structure_is_from": "the Materials Project"}], "energy_above_that_mixture_meV_per_atom": 22}, "structure": {"cell": {"a": 9.877, "c": 5.465}, "sites": [["Ge", "3a", 0.2359, 0, "2/3"], ["Si", "3a", 0.7296, 0, "2/3"], ["Si", "6c", 0.232, 0.5026, 0.6811], ["O", "6c", 0.0582, 0.8527, 0.5585], ["O", "6c", 0.0658, 0.3701, 0.5717], ["O", "6c", 0.1408, 0.7072, 0.2306], ["O", "6c", 0.2095, 0.6407, 0.7957]], "relaxed_in": "r²SCAN", "before_relaxation": {"source": "an ordered model of a disordered alloy, made by putting other elements into a structure from the Materials Project or the Crystallography Open Database and relaxing it with the learned potential PET-OMat", "space_group": "P3_221", "cell": {"a": 10.055, "c": 5.563}, "sites": [["Ge", "3a", 0.2387, 0, "2/3"], ["Si", "3a", 0.7318, 0, "2/3"], ["Si", "6c", 0.2349, 0.5027, 0.681], ["O", "6c", 0.0629, 0.8563, 0.5533], ["O", "6c", 0.0706, 0.3744, 0.5667], ["O", "6c", 0.1367, 0.7077, 0.224], ["O", "6c", 0.2105, 0.6364, 0.8019]]}}, "notes_on_the_results": {"notes": ["Through its 4 O, Ge shares corners with 4 Si. Through its 4 O, Si1 shares corners with 2 Ge and 2 Si (Si–O–Si 141°). Through its 4 O, Si2 shares corners with 1 Ge and 3 Si (Si–O–Si 141 to 142°).", "No moments survive from a start with parallel spins.", "The band gap is indirect, from K to Γ. The least direct gap lies at Γ."]}, "run_times": {"relaxation_and_ground_state": ["The learned potential PET-MAD, first guess at the structure, which DFT may not use (36 atoms): 18 s on 4 vCPUs (Intel Xeon).", "r²SCAN single point, 2 runs (36 atoms): 15 s (112 k-points) and 16 s (36 k-points, spin-polarised) on 16 vCPUs (AMD EPYC).", "r²SCAN relaxation (36 atoms, 36 k-points, 5 steps): 12 s on 16 vCPUs (AMD EPYC).", "r²SCAN single point with band energies, 2 runs (36 atoms, 36 k-points): 11 s (bands at 7 k-points) and 13 s (bands at 25 k-points) on 16 vCPUs (AMD EPYC).", "Together these used 19 vCPU-minutes."]}}